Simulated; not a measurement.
{"formula": "CsYZnCl6", "space_group": "P312", "property": "spin–orbit splittings at the band edges", "method": {"name": "r²SCAN with spin–orbit coupling", "program": "dft", "known_error": "In our tests on 11 semiconductors with no atom heavier than tellurium, r²SCAN's split-off energies were typically 5% under the measured ones (in Carrier and Wei, arXiv:cond-mat/0403409), while its gaps are usually too narrow, and its spin splittings have had only one test against measurement (Sakano et al., arXiv:1205.3005)."}, "notes": ["The bands, and so the gap, were made self-consistent with spin–orbit coupling, with no atom moved.", "Coordinates of k are in the reciprocal axes of the conventional cell.", "The remaining notes are on the crystal's structure and ground state.", "The gap of a halide in r²SCAN+rVV10 is typically 25 to 35% too narrow, by our tests."], "values": {"r²SCAN_gap_without_the_coupling_eV": 4.97, "r²SCAN_gap_with_the_coupling_eV": 4.94, "valence_top_at": "near k = (0, 0, 0.08)", "conduction_bottom_at": "Γ", "valence_spin_splitting_meV": 12, "valence_spin_splitting_coefficient_α_eV_Å": 0.1, "conduction_spin_splitting_meV": 0, "conduction_spin_splitting_coefficient_α_eV_Å": "under 0.05"}, "structure": {"cell": {"a": 6.613, "c": 7.718}, "sites": [["Cs", "1a", 0, 0, 0], ["Y", "1d", "1/3", "2/3", 0.5], ["Zn", "1f", "2/3", "1/3", 0.5], ["Cl", "6l", 0.3792, 0.0192, 0.311]], "relaxed_in": "r²SCAN+rVV10", "starting_structure": "a calculated one from the Alexandria database"}, "ground_state": {"method": "r²SCAN+rVV10", "program": "dft", "energy_above_hull_meV_per_atom": 60, "magnetic_order": "none"}, "notes_on_the_results": {"notes": ["Without the coupling, neither edge is a threefold level that lies clear of the other bands, so no split-off energy is given.", "Spins at the valence edge: the band's two branches lie 12 meV apart. The edge lies 0.068 Å⁻¹ from Γ, where time reversal makes them meet, and 4.6 meV higher than the band there. Near Γ they part by 2αk, with a linear coefficient α of 0.10 eV Å along [0 0 1] and next to nothing across it. The spins keep mostly to one axis, along [0 0 1]. Their component along it makes up 100% of their squared length, with each direction of k weighted by its splitting squared. Rashba's pattern makes up 0% of the spins' squared length, with the same weights.", "Spins at the conduction edge: the band's two branches lie within 1 meV of each other. Near Γ they have no splitting that is linear in k, or one with a coefficient under 0.05 eV Å. The fit gives about 0.006, which is too small to be resolved here."]}, "run_times": {"this_property": ["r²SCAN single point, 2 runs (9 atoms): 10 s (48 k-points) and 17 s (150 k-points) on 4 vCPUs (Intel Xeon).", "r²SCAN single point with band energies, 2 runs (9 atoms, 48 k-points): 10 s (bands at 3 k-points) and 25 s (bands at 33 k-points) on 4 vCPUs (Intel Xeon).", "r²SCAN+SOC single point with band energies (9 atoms, 48 k-points, with a search for the band edges over many further k-points): 38 s on 16 vCPUs (Intel Xeon).", "Together these used 14 vCPU-minutes."]}}